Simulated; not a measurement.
{"formula": "NpCo2B6", "space_group": "Immm", "property": "Bader charges", "method": {"name": "r²SCAN, with Bader's analysis of the density", "program": "our DFT code", "known_error": "In our tests on over 100 crystals, our DFT code's and VASP's mean charges of an element differed by 0.01 e in the median, and by about 0.3 e at most, in perchlorates, where our DFT code's match a calculation with all the electrons."}, "notes": ["Sites are numbered by element in the order of the structure's list, and are given only where an element's atoms differ by 0.05 e or more.", "A Bader charge is not an oxidation state: in a salt it's usually smaller, and in an alloy it also counts how the atoms share the space.", "Our own script averages the atoms' charges, and gives any maximum of the density on a bond between two like atoms of a non-metal or metalloid to those atoms.", "Electrons between the atoms, as in an electride, count as an atom's unless the density has a maximum there.", "The values leave out spin–orbit coupling.", "The remaining notes are on the crystal's structure and ground state.", "A partly filled 5f shell has several states in r²SCAN, and a calculation can end in one that is up to 0.1 eV per atom above the lowest, with another gap and another ranking of the magnetic orders. In our tests, r²SCAN's volumes for metals with moments on uranium, plutonium or americium ran from 6% too small to 15% too large.", "The ground state's moments on neptunium are the spins alone, without the orbital moments that spin–orbit coupling brings. The real moments on neptunium, and their order, may be quite different, and in many such metals they vanish.", "DFT can miss strong correlation in the 5f bands of neptunium, so the real states at the Fermi level may be quite different.", "r²SCAN can give a metal moments that are too large, or that the real one lacks, and can choose the wrong order."], "caution": "The crystal's structure or ground state is in some doubt; see the notes after the results.", "structure": {"cell": {"a": 3.132, "b": 6.14, "c": 8.206}, "sites": [["Np", "2a", 0, 0, 0], ["Co", "4j", 0.5, 0, 0.343], ["B", "4h", 0, 0.1443, 0.5], ["B", "8l", 0, 0.2368, 0.3043]], "relaxed_in": "r²SCAN", "starting_structure": "a calculated one from the Open Quantum Materials Database"}, "values": {"mean_charges_e": {"Np": 1.58, "Co": 0.27, "B": -0.35}, "charges_of_unlike_sites_e": {"B1": -0.41, "B2": -0.32}, "mean_basin_volumes_Å3": {"Np": 16.6, "Co": 9.0, "B": 7.4}}, "ground_state": {"method": "r²SCAN", "program": "our DFT code", "energy_above_hull_meV_per_atom": 0, "magnetic_order": "antiferromagnetic"}, "notes_on_the_results": {"notes": ["The remaining notes are on the crystal's structure and ground state.", "In its magnetic order, a distortion shifts atoms by up to 0.01 Å, which is averaged out in the structure that is given."]}, "run_times": {"this_property": ["Our DFT code, r²SCAN single point with Bader charges (36 atoms, 288 k-points, spin-polarised): 3.0 min on 16 vCPUs (Intel Xeon)."]}}